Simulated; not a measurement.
{"formula": "CuAlSeS", "space_group": "Cc", "property": "lattice thermal conductivity", "of": {"temperature_K": 600}, "method": {"name": "the phonons' Boltzmann equation with three-phonon, four-phonon and isotope scattering, and wave-like tunnelling between branches, on forces from r²SCAN", "program": "The DFT code, phono3py 4.13 and FourPhonon 1.3, with our own scripts for the force constants", "known_error": "In our test of r²SCAN near 300 K on 7 crystals with such strongly damped phonons, it was typically a factor of 1.4 from the measured value, and mostly too low."}, "notes": ["Se and S are ordered here on sites with like surroundings, over which a real sample may mix them at random. The conductivity is the ordered model's. Scattering by disorder is left out, so the disordered alloy's may be several times lower, above all where it mixes unlike masses.", "The conductivity is a mean over directions, for the perfect lattice as it is at 0 K, whether or not that survives to this temperature.", "The force constants were fitted to the forces in 178 randomly displaced supercells, with Born charges found by perturbation theory with r²SCAN.", "The strongest bonds set the cubic forces' share, which says little of a loosely held atom.", "The carriers' medians are weighted by the heat that each mode carries, and that of the free path needn't be the product of the other two. These medians follow whichever modes still carry the heat, so more scattering can raise them.", "Branches are counted from the lowest at each wavevector.", "The phonons' mesh has 1,458 wavevectors, and a listed mode's share of the heat is that of all its equivalent wavevectors together. The modes nearest Γ also stand for the longer waves that the mesh misses, so their shares, and those of the lowest frequencies, depend on the mesh. The four-phonon rates are sampled at random, so the lifetime and share of a mode that is scattered mostly that way can be far off.", "Tunnelling between branches is in the conductivity, and is left out of the shares of the heat and of the medians.", "The grains' walls are taken to scatter every phonon. The values by axis within one grain have the bulk crystal's tunnelling.", "Wavevectors q are in the reciprocal axes of the conventional cell. After ≡ comes the shortest equivalent one.", "The remaining notes are on the crystal's structure and ground state.", "r²SCAN puts Cu's and Ag's filled d levels too high, so such a compound's gap is typically 0.6 to 1.1 eV too narrow, and can close."], "caution": "Some of these results are doubtful; see the notes after them.", "values": {"conductivity_W_per_m_K": 2.6, "conductivity_by_axis_W_per_m_K": {"a": 2.6, "b": 2.4, "c": 2.8}, "principal_conductivities_W_per_m_K": [2.4, 2.6, 2.9], "isotopically_pure_conductivity_W_per_m_K": 2.6, "conductivity_in_100_nm_grains_W_per_m_K": 1.5, "conductivity_by_axis_within_one_100_nm_grain_W_per_m_K": {"a": 1.5, "b": 1.4, "c": 1.6}, "frequency_below_which_heat_is_carried_in_100_nm_grains_cm-1": {"50%": 43, "90%": 116}, "percent_of_heat_by_the_lowest_three_branches_in_100_nm_grains": 85, "lattice_thermal_diffusivity_mm2_per_s": 1.3, "isochoric_heat_capacity_MJ_per_m3_K": 2.02, "heat_carriers": {"median_free_path_nm": 71, "median_speed_km_per_s": 2.6, "median_lifetime_ps": 24, "percent_of_heat_capacity_that_carries_half_the_heat": 0.3}, "frequency_below_which_heat_is_carried_cm-1": {"50%": 35, "90%": 65}, "percent_of_heat_by_frequency_cm-1": {"0 to 20": 21, "20 to 40": 40, "40 to 60": 27, "60 to 80": 4, "80 to 100": 2, "100 to 120": 1, "120 to 140": 1, "over 140": 4}, "percent_of_heat_by_branch": {"1": 42, "2": 34, "3": 15, "4": 1, "5": 1, "6": 0, "7 to 24": 6}, "modes_that_carry_the_most_heat": [{"branch": 1, "at": "q = (1/9, 1/9, −1/9)", "equivalent_wavevectors": 4, "frequency_cm-1": 20, "speed_km_per_s": 3.1, "lifetime_ps": 76, "percent_of_heat": 3.4}, {"branch": 2, "at": "q = (1/9, 0, 0)", "equivalent_wavevectors": 2, "frequency_cm-1": 15, "speed_km_per_s": 2.6, "lifetime_ps": 160, "percent_of_heat": 3.1}, {"branch": 1, "at": "q = (1/9, 0, −1/9)", "equivalent_wavevectors": 2, "frequency_cm-1": 15, "speed_km_per_s": 2.6, "lifetime_ps": 150, "percent_of_heat": 3.0}, {"branch": 2, "at": "q = (1/9, 0, −1/9)", "equivalent_wavevectors": 2, "frequency_cm-1": 16, "speed_km_per_s": 2.7, "lifetime_ps": 130, "percent_of_heat": 2.6}, {"branch": 3, "at": "q = (1/9, 0, 0)", "equivalent_wavevectors": 2, "frequency_cm-1": 35, "speed_km_per_s": 5.7, "lifetime_ps": 28, "percent_of_heat": 2.6}, {"branch": 1, "at": "q = (1/9, 1/9, 0)", "equivalent_wavevectors": 4, "frequency_cm-1": 19, "speed_km_per_s": 3.0, "lifetime_ps": 56, "percent_of_heat": 2.4}, {"branch": 1, "at": "q = (0, 1/9, 0)", "equivalent_wavevectors": 2, "frequency_cm-1": 11, "speed_km_per_s": 2.3, "lifetime_ps": 200, "percent_of_heat": 2.3}, {"branch": 2, "at": "q = (0, 1/9, 0)", "equivalent_wavevectors": 2, "frequency_cm-1": 17, "speed_km_per_s": 3.5, "lifetime_ps": 74, "percent_of_heat": 2.0}], "heat_capacity_weighted_anharmonic_linewidth_percent_of_frequency": 5.6, "cubic_forces_at_classical_thermal_displacements_percent_of_harmonic": 28, "four_phonon_percent_of_heat_carrying_phonons_scattering": 20, "tunnelling_percent_of_conductivity": 7}, "structure": {"cell": {"a": 7.699, "b": 7.698, "c": 6.584, "beta": 125.29}, "sites": [["Cu", "4a", 0, 0.1403, 0], ["Al", "4a", 0.0209, 0.3812, 0.5003], ["Se", "4a", 0.1401, 0.1245, 0.7501], ["S", "4a", 0.1361, 0.3801, 0.2506]], "relaxed_in": "r²SCAN", "starting_structure": "a calculated one from the Open Quantum Materials Database"}, "ground_state": {"method": "r²SCAN", "program": "dft", "energy_above_hull_meV_per_atom": 5, "magnetic_order": "none"}, "notes_on_the_results": {"notes": ["The direction of the lowest principal value lies along b.", "The conductivity would be 25% higher without four-phonon scattering, and unchanged in the relaxation-time approximation.", "Our own correction for the longest sound waves, which phono3py's mesh samples poorly, gives 17% of the conductivity.", "Tunnelling isn't calculated again for the mean values without four-phonon scattering, with one isotope of each element and in grains, but is held at 0.17 W/(m K).", "By the fitted force constants, the lowest optical mode at Γ is 73 cm⁻¹, moving the atoms mostly along a, with 67% of its kinetic energy on Cu and 23% on Se; and the lowest mode of the waves that double the cell, at the zone-boundary point q = (1, 0, 0) ≡ (0, 1, 0), is 59 cm⁻¹, with 60% of its kinetic energy on Cu and 37% on Se.", "At 600 K its phonons are strongly damped. Heat then also shifts their frequencies, which is left out, and can change the value by a third or more.", "A separate calculation of its harmonic spectrum, by frozen waves, found no imaginary mode at its own wavevectors."]}, "run_times": {"this_property": ["Drawing of randomly displaced supercells: 1 s on 4 vCPUs (Intel Xeon).", "r²SCAN single point, 74 runs: from 10 s (40 atoms, 12 k-points) to 29 s (40 atoms, 24 k-points) on 16 vCPUs, summing to 18 min.", "r²SCAN single point, 108 runs: from 12 s (24 atoms, 12 k-points) to 42 s (32 atoms, 12 k-points) on 4 vCPUs (AMD EPYC), summing to 45 min.", "r²SCAN DFPT permittivity and Born charges with their ground state (8 atoms, 100 k-points, further k-points of its own for the field's response): 33 s on 16 vCPUs (AMD EPYC).", "phono3py and FourPhonon, phonon Boltzmann transport with three-phonon scattering and randomly sampled four-phonon processes, after a fit of force constants to given forces (8 atoms, 1,458 three-phonon q-points): 4.4 min on 16 vCPUs (Intel Xeon).", "Together these used 9.1 vCPU-hours."]}}